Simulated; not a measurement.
{"series": "Ions by the loss of X from Se(vinyl)X, in the gas", "what_changes": "the ligand X", "about": "These values are gathered from the members' own records, and the series may have further members that aren't given here. A pair of members is compared in the methods that have both. The methods disagree on it if two put it in opposite orders, each by more than any stated margin, and it's otherwise too close to tell if one is within that margin. Signs are counted likewise. A percentage is null where the mean size is within the margin. Agreement between methods doesn't show that they're right.", "quantities": [{"quantity": "the threshold at 0 K of dissociative attachment, with the electron on what is lost, in eV", "methods_and_checks": ["A threshold is the least energy that an electron has to bring for the parts at rest, with no barrier or resonance calculated, and a negative one means that the step gives out energy. Single points in PySCF, in a triple-zeta basis with diffuse functions (quadruple zeta for CCSD(T)), on ωB97X-D3(BJ) structures, with a shared spin–orbit shift and, unless the value is vertical, zero-point energy. A member may never have been made. Each ion has the lowest form that any start reached. Other isomers weren't searched for, and may lie lower. Thresholds of attachment aren't checked against measurements."], "members": [{"member": "e⁻ + SeH(vinyl) → Se(vinyl) + H⁻ (X = H)", "ωB97M-V": 2.29, "PBE0-D3(BJ)": 2.42, "r²SCAN-D4": 2.34, "B2GP-PLYP-D3(BJ)": 2.51, "CCSD(T)": 2.39}, {"member": "e⁻ + SeMe(vinyl) → Se(vinyl) + CH3⁻ (X = Me)", "ωB97M-V": 2.52, "PBE0-D3(BJ)": 2.64, "r²SCAN-D4": 2.52, "B2GP-PLYP-D3(BJ)": 2.6, "CCSD(T)": 2.55}, {"member": "e⁻ + Se(vinyl)2 → Se(vinyl) + C2H3⁻ (X = vinyl, vinyl)", "ωB97M-V": 2.29, "PBE0-D3(BJ)": 2.47, "r²SCAN-D4": 2.37, "B2GP-PLYP-D3(BJ)": 2.43, "CCSD(T)": 2.36}, {"member": "e⁻ + Se(vinyl)Cl → Se(vinyl) + Cl⁻ (X = Cl)", "ωB97M-V": -1.06, "PBE0-D3(BJ)": -0.95, "r²SCAN-D4": -1.03, "B2GP-PLYP-D3(BJ)": -1.02, "CCSD(T)": -1.01}], "agreement": {"margin": 0.05, "all methods": {"on_each_member's_sign": {"agree": 4, "disagree": 0}, "on_each_pair's_order": {"agree": 5, "disagree": 0, "too_close_to_tell": 1}}, "PBE0-D3(BJ) against ωB97M-V": {"on_each_member's_sign": {"agree": 4, "disagree": 0}, "on_each_pair's_order": {"agree": 5, "disagree": 0, "too_close_to_tell": 1}, "mean_difference": 0.135, "mean_absolute_difference_as_percent_of_the_mean_size": 6.6, "mean_absolute_difference_in_changes_between_members_as_percent_of_their_mean_size": 2.0}, "r²SCAN-D4 against ωB97M-V": {"on_each_member's_sign": {"agree": 4, "disagree": 0}, "on_each_pair's_order": {"agree": 5, "disagree": 0, "too_close_to_tell": 1}, "mean_difference": 0.04, "mean_absolute_difference_as_percent_of_the_mean_size": 2.0, "mean_absolute_difference_in_changes_between_members_as_percent_of_their_mean_size": 2.4}, "B2GP-PLYP-D3(BJ) against ωB97M-V": {"on_each_member's_sign": {"agree": 4, "disagree": 0}, "on_each_pair's_order": {"agree": 5, "disagree": 0, "too_close_to_tell": 1}, "mean_difference": 0.12, "mean_absolute_difference_as_percent_of_the_mean_size": 5.9, "mean_absolute_difference_in_changes_between_members_as_percent_of_their_mean_size": 5.6}, "CCSD(T) against ωB97M-V": {"on_each_member's_sign": {"agree": 4, "disagree": 0}, "on_each_pair's_order": {"agree": 5, "disagree": 0, "too_close_to_tell": 1}, "mean_difference": 0.0625, "mean_absolute_difference_as_percent_of_the_mean_size": 3.1, "mean_absolute_difference_in_changes_between_members_as_percent_of_their_mean_size": 2.1}}}, {"quantity": "the threshold at 0 K of dissociative ionisation, in eV", "methods_and_checks": ["A threshold is the least energy that an electron has to bring for the parts at rest, with no barrier or resonance calculated, and a negative one means that the step gives out energy. Single points in PySCF, in a triple-zeta basis with diffuse functions (quadruple zeta for CCSD(T)), on ωB97X-D3(BJ) structures, with a shared spin–orbit shift and, unless the value is vertical, zero-point energy. A member may never have been made. Each ion has the lowest form that any start reached. Other isomers weren't searched for, and may lie lower. The check that follows covers only the members that are marked as within it. On 16 measured thresholds of dissociative ionisation (of halomethanes, three hydrides and three carbonyls), ωB97M-V is off by a mean of 0.25 eV (2.1%), which passes the limit of 3% that was set beforehand, as do its trends."], "members": [{"member": "e⁻ + SeH(vinyl) → Se(vinyl)⁺ (rearranged) + H + 2 e⁻ (X = H)", "note": "Se(vinyl)⁺ has 1 new Se–C contact at a bonding distance (2.01 Å). So this value isn't comparable with an intact ion's. The triplet of Se(vinyl)⁺ lies too close to its singlet to be sure of its spin.", "ωB97M-V": 11.61, "PBE0-D3(BJ)": 11.49, "r²SCAN-D4": 11.51, "B2GP-PLYP-D3(BJ)": 11.46, "CCSD(T)": 11.56}, {"member": "e⁻ + SeMe(vinyl) → Se(vinyl)⁺ (rearranged) + CH3 + 2 e⁻ (X = Me)", "note": "Se(vinyl)⁺ has 1 new Se–C contact at a bonding distance (2.01 Å). So this value isn't comparable with an intact ion's. The triplet of Se(vinyl)⁺ lies too close to its singlet to be sure of its spin.", "ωB97M-V": 11.13, "PBE0-D3(BJ)": 11.06, "r²SCAN-D4": 10.89, "B2GP-PLYP-D3(BJ)": 10.99, "CCSD(T)": 11.05}, {"member": "e⁻ + Se(vinyl)2 → Se(vinyl)⁺ (rearranged) + C2H3 + 2 e⁻ (X = vinyl, vinyl)", "note": "Se(vinyl)⁺ has 1 new Se–C contact at a bonding distance (2.01 Å). So this value isn't comparable with an intact ion's. The triplet of Se(vinyl)⁺ lies too close to its singlet to be sure of its spin.", "ωB97M-V": 11.54, "PBE0-D3(BJ)": 11.48, "r²SCAN-D4": 11.32, "B2GP-PLYP-D3(BJ)": 11.48, "CCSD(T)": 11.48}, {"member": "e⁻ + Se(vinyl)Cl → Se(vinyl)⁺ (rearranged) + Cl + 2 e⁻ (X = Cl)", "note": "Se(vinyl)⁺ has 1 new Se–C contact at a bonding distance (2.01 Å). So this value isn't comparable with an intact ion's. The triplet of Se(vinyl)⁺ lies too close to its singlet to be sure of its spin.", "ωB97M-V": 11.08, "PBE0-D3(BJ)": 11.06, "r²SCAN-D4": 11.03, "B2GP-PLYP-D3(BJ)": 10.93, "CCSD(T)": 10.96}], "agreement": {"margin": 0.05, "all methods": {"on_each_member's_sign": {"agree": 4, "disagree": 0}, "on_each_pair's_order": {"agree": 4, "disagree": 1, "too_close_to_tell": 1}}, "PBE0-D3(BJ) against ωB97M-V": {"on_each_member's_sign": {"agree": 4, "disagree": 0}, "on_each_pair's_order": {"agree": 4, "disagree": 0, "too_close_to_tell": 2}, "mean_difference": -0.0675, "mean_absolute_difference_as_percent_of_the_mean_size": 0.6, "mean_absolute_difference_in_changes_between_members_as_percent_of_their_mean_size": 15.5}, "r²SCAN-D4 against ωB97M-V": {"on_each_member's_sign": {"agree": 4, "disagree": 0}, "on_each_pair's_order": {"agree": 5, "disagree": 0, "too_close_to_tell": 1}, "mean_difference": -0.152, "mean_absolute_difference_as_percent_of_the_mean_size": 1.3, "mean_absolute_difference_in_changes_between_members_as_percent_of_their_mean_size": 34.5}, "B2GP-PLYP-D3(BJ) against ωB97M-V": {"on_each_member's_sign": {"agree": 4, "disagree": 0}, "on_each_pair's_order": {"agree": 4, "disagree": 0, "too_close_to_tell": 2}, "mean_difference": -0.125, "mean_absolute_difference_as_percent_of_the_mean_size": 1.1, "mean_absolute_difference_in_changes_between_members_as_percent_of_their_mean_size": 14.0}, "CCSD(T) against ωB97M-V": {"on_each_member's_sign": {"agree": 4, "disagree": 0}, "on_each_pair's_order": {"agree": 5, "disagree": 0, "too_close_to_tell": 1}, "mean_difference": -0.0775, "mean_absolute_difference_as_percent_of_the_mean_size": 0.7, "mean_absolute_difference_in_changes_between_members_as_percent_of_their_mean_size": 11.5}}}, {"quantity": "the threshold at 0 K of dissociative attachment, with the electron on what remains, in eV", "methods_and_checks": ["A threshold is the least energy that an electron has to bring for the parts at rest, with no barrier or resonance calculated, and a negative one means that the step gives out energy. Single points in PySCF, in a triple-zeta basis with diffuse functions (quadruple zeta for CCSD(T)), on ωB97X-D3(BJ) structures, with a shared spin–orbit shift and, unless the value is vertical, zero-point energy. A member may never have been made. Each ion has the lowest form that any start reached. Other isomers weren't searched for, and may lie lower. Thresholds of attachment aren't checked against measurements."], "members": [{"member": "e⁻ + SeH(vinyl) → Se(vinyl)⁻ + H (X = H)", "ωB97M-V": 1.05, "PBE0-D3(BJ)": 1.0, "r²SCAN-D4": 1.0, "B2GP-PLYP-D3(BJ)": 0.98, "CCSD(T)": 1.03}, {"member": "e⁻ + SeMe(vinyl) → Se(vinyl)⁻ + CH3 (X = Me)", "ωB97M-V": 0.57, "PBE0-D3(BJ)": 0.57, "r²SCAN-D4": 0.37, "B2GP-PLYP-D3(BJ)": 0.51, "CCSD(T)": 0.52}, {"member": "e⁻ + Se(vinyl)2 → Se(vinyl)⁻ + C2H3 (X = vinyl, vinyl)", "ωB97M-V": 0.98, "PBE0-D3(BJ)": 0.99, "r²SCAN-D4": 0.81, "B2GP-PLYP-D3(BJ)": 0.99, "CCSD(T)": 0.95}, {"member": "e⁻ + Se(vinyl)Cl → Se(vinyl)⁻ + Cl (X = Cl)", "ωB97M-V": 0.52, "PBE0-D3(BJ)": 0.57, "r²SCAN-D4": 0.52, "B2GP-PLYP-D3(BJ)": 0.44, "CCSD(T)": 0.43}], "agreement": {"margin": 0.05, "all methods": {"on_each_member's_sign": {"agree": 4, "disagree": 0}, "on_each_pair's_order": {"agree": 4, "disagree": 1, "too_close_to_tell": 1}}, "PBE0-D3(BJ) against ωB97M-V": {"on_each_member's_sign": {"agree": 4, "disagree": 0}, "on_each_pair's_order": {"agree": 4, "disagree": 0, "too_close_to_tell": 2}, "mean_difference": 0.0025, "mean_absolute_difference_as_percent_of_the_mean_size": 3.5, "mean_absolute_difference_in_changes_between_members_as_percent_of_their_mean_size": 15.5}, "r²SCAN-D4 against ωB97M-V": {"on_each_member's_sign": {"agree": 4, "disagree": 0}, "on_each_pair's_order": {"agree": 5, "disagree": 0, "too_close_to_tell": 1}, "mean_difference": -0.105, "mean_absolute_difference_as_percent_of_the_mean_size": 13.5, "mean_absolute_difference_in_changes_between_members_as_percent_of_their_mean_size": 36.0}, "B2GP-PLYP-D3(BJ) against ωB97M-V": {"on_each_member's_sign": {"agree": 4, "disagree": 0}, "on_each_pair's_order": {"agree": 4, "disagree": 0, "too_close_to_tell": 2}, "mean_difference": -0.05, "mean_absolute_difference_as_percent_of_the_mean_size": 7.1, "mean_absolute_difference_in_changes_between_members_as_percent_of_their_mean_size": 14.0}, "CCSD(T) against ωB97M-V": {"on_each_member's_sign": {"agree": 4, "disagree": 0}, "on_each_pair's_order": {"agree": 5, "disagree": 0, "too_close_to_tell": 1}, "mean_difference": -0.0475, "mean_absolute_difference_as_percent_of_the_mean_size": 6.1, "mean_absolute_difference_in_changes_between_members_as_percent_of_their_mean_size": 11.5}}}]}